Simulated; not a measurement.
{"material": "amorphous La₆₁Si₂₂Al₁₁Zr₆ oxide", "nominal_atomic_percent": {"Al": 4.17, "La": 23.11, "O": 62.12, "Si": 8.33, "Zr": 2.27}, "how_its_cells_were_made": "The learned potential PET-MAD-S 1.6 cooled 6 melts of about 100 atoms (starting temperature 3400 to 4400 K) at 75 to 97 K/ps, with its pressure corrected to DFT's, to 45% of their starting temperature, and then to 300 K in a few ps. VASP, in r²SCAN+rVV10 without spin, then relaxed each glass's atoms and volume at 0 K. Springs kept the hot anions from pairing. So fast a quench leaves more disorder than a real glass has, and the composition may really crystallise or unmix.", "cell": "Number 2 of 6. One cell's values scatter about the glass's.", "atoms_in_the_cell": {"Al": 5, "La": 23, "O": 62, "Si": 8, "Zr": 2}, "structure": {"method": "A learned potential's quench, last relaxed in r²SCAN+rVV10 by our DFT code.", "cubic_cell_side_angstrom": 11.481, "positions_angstrom": {"Al": [[0.22, 9.27, 0.72], [9.56, 11.17, 1.67], [5.41, 2.42, 10.23], [6.26, 1.74, 5.67], [0.39, 10.31, 6.83]], "La": [[10.18, 3.25, 1.64], [11.19, 6.33, 10.64], [1.53, 4.71, 7.55], [8.84, 4.31, 5.5], [9.04, 2.87, 9.16], [3.27, 1.11, 6.89], [5.02, 10.62, 9.73], [2.51, 7.1, 1.67], [6.93, 7.36, 6.38], [4.35, 4.69, 4.38], [4.37, 6.1, 10.09], [9.61, 7.2, 2.93], [2.08, 8.61, 9.12], [0.87, 0.39, 3.52], [8.64, 0.1, 6.72], [2.89, 3.04, 1.39], [10.63, 7.3, 6.59], [5.81, 4.03, 7.63], [6.47, 8.1, 0.96], [9.11, 9.31, 9.4], [0.6, 0.3, 10.13], [4.33, 10.23, 3.73], [6.45, 4.55, 1.12]], "O": [[0.56, 6.88, 8.41], [10.68, 1.04, 8.31], [2.76, 0.11, 4.77], [7.27, 2.04, 7.07], [6.19, 1.03, 11.05], [5.72, 0.05, 5.67], [8.87, 6.77, 5.15], [7.05, 0.11, 2.89], [8.28, 10.18, 4.88], [4.67, 6.53, 1.29], [6.45, 9.06, 3.21], [6.75, 3.5, 9.8], [1.92, 9.43, 1.09], [8.69, 7.48, 8.05], [0.62, 4.31, 0.45], [7.84, 2.75, 2.06], [11.17, 10.9, 1.15], [0.01, 9.33, 10.42], [6.83, 9.97, 7.6], [1.23, 2.31, 7.13], [5.23, 8.95, 5.68], [0.09, 4.1, 9.35], [1.84, 2.35, 10.61], [1.46, 10.78, 8.12], [4.52, 3.56, 11.27], [8.69, 0.52, 0.45], [10.3, 9.73, 7.35], [7.58, 2.03, 4.53], [6.22, 6.27, 8.34], [6.4, 5.17, 5.57], [9.52, 0.98, 2.93], [4.81, 3.53, 2.58], [9.0, 7.49, 10.66], [4.22, 10.5, 7.55], [7.15, 10.07, 10.89], [0.64, 2.8, 3.1], [6.55, 6.25, 10.94], [10.78, 2.23, 10.99], [2.11, 6.84, 10.82], [2.72, 8.49, 3.81], [2.3, 4.38, 5.36], [11.33, 7.64, 1.23], [2.86, 10.95, 10.72], [2.7, 0.42, 1.79], [7.68, 6.41, 2.05], [4.63, 1.68, 8.84], [1.11, 8.88, 6.02], [4.46, 9.94, 1.22], [4.81, 2.68, 5.74], [9.15, 4.73, 10.7], [2.32, 5.05, 2.77], [8.78, 9.7, 2.27], [11.46, 0.3, 5.9], [0.23, 9.58, 3.67], [10.02, 2.4, 6.3], [0.55, 7.0, 4.22], [10.26, 4.89, 3.23], [8.23, 0.39, 9.37], [3.68, 4.94, 8.19], [11.18, 5.02, 5.91], [4.27, 8.44, 9.75], [8.48, 4.71, 7.83]], "Si": [[0.53, 3.28, 10.66], [7.57, 0.19, 10.84], [3.03, 10.61, 0.83], [11.29, 1.62, 6.91], [1.2, 8.51, 4.4], [7.93, 1.5, 3.05], [5.53, 10.19, 6.65], [7.64, 10.1, 3.42]], "Zr": [[0.76, 4.71, 4.09], [7.98, 6.04, 9.51]]}}, "density": {"method": "The volume that VASP's r²SCAN+rVV10 gave after the learned potential's quench.", "known_error": "It was 4% from the measured density (root mean square) in 45 oxide glasses and dense films.", "g_per_cm3": 5.19}, "thermal_conductivity": {"method": "Calculated by the harmonic theory of Allen and Feldman, in r²SCAN+rVV10 without spin, by our plane-wave PAW DFT code. That relaxed the cell's atoms again at its volume, to 0.003 eV/Å, and found its force constants by perturbation theory, at 500 eV and Γ. They were interpolated to 4×4×4 wavevectors, with the long-ranged forces of the Born charges. A mode's diffusivity sums its couplings to the others by the heat flux, and we gave that sum's delta function a Gaussian's standard deviation of 1 meV, which is four spacings of the lower half of the modes. The modes have Bose–Einstein statistics, and the structure is frozen at every temperature. Anharmonicity, the long free paths of sound waves, any electrons' heat and a film's interfaces are left out.", "known_error": "It usually reads low, and it failed its check on films. For about 55 bulk oxide glasses at room temperature, it gave a median 0.8 of the measured value, and 0.65 to 1.1 for eight in ten. About a quarter of those were measured as diffusivities, which we multiplied by our own heat capacities. For 19 oxide and nitride films the median was 0.8 too, but that range was 0.5 to 1.6, and it predicted the changes between one laboratory's films no better than assuming none. In–Zn and In–Ga–Zn oxides read 0.45 to 0.75, and no oxide of Hf or Zr could be checked. Other temperatures are nearly unchecked, and the cold values can be much lower still, as Si₃N₄'s was at 100 K.", "at_300_k_w_per_m_k": 0.664, "along_x_y_and_z_at_300_k_w_per_m_k": [0.679, 0.655, 0.658], "by_temperature_w_per_m_k": {"100 K": 0.377, "150 K": 0.496, "200 K": 0.575, "250 K": 0.628, "300 K": 0.664, "400 K": 0.707, "500 K": 0.731, "600 K": 0.745}}, "dielectric_response": {"method": "Perturbation theory in r²SCAN+rVV10 by our DFT code, on a shifted 2×2×2 mesh, with the ions' part from the harmonic modes at Γ. One soft mode can dominate that part in a cell.", "known_error": "These weren't themselves checked against measurements. In 356 oxide cells both constants were a median 2% above those of a method in VASP, whose static constant erred by about 25% against measured oxides. That one was 1.6 to 1.8 times too high for five of nine films with much La or Zr, and only 0.4 to 0.6 of the four highest measured constants, those of Nb₂O₅, SrTa₂O₆, LaLuO₃ and a bismuth borate.", "electronic_dielectric_constant": 3.64, "static_dielectric_constant": 17.6, "mean_born_charges_e": {"Al": 2.68, "La": 4.03, "O": -2.26, "Si": 3.09, "Zr": 4.66}}, "run_times": ["r²SCAN+rVV10 relaxation, perturbation theory with a field and Allen–Feldman sums in our DFT code (100 atoms): 681 s on 16 vCPUs (AMD EPYC)."]}